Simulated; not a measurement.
{"subject": "Segregation of Au in place of Si, at charge 0, to the Σ5 (210)[001] symmetric tilt boundary of Si (diamond)", "series": ["Guests in place of Si at the Σ5 (210)[001] symmetric tilt boundary of Si (diamond), in which the guest or its charge changes", "Au in place of Si, at charge 0, at the grain boundaries of Si (diamond), in which the boundary changes"], "method": "Plane-wave PAW r²SCAN, at a cutoff of 420 eV, with no spin–orbit coupling, zero-point energy or entropy. The periodic cell has 144 sites and one guest for every 0.99 nm² of the boundary, 10.2 Å from its images. Its size is fixed, and its second boundary is 14.6 Å away. The learned potential PET-MAD proposed forms at the boundary from 33 starts. r²SCAN relaxed 7 of those forms, mostly the likeliest to be lowest, and then 9 distortions of its lowest. The perfect crystal, in a cell of 216 sites, was searched likewise. Throughout, the perfect crystal included, the guest replaces one Si atom. It may prefer another sort of site, which isn't compared here. A guest beside a vacancy wasn't tried, and a large one may lie lower there. Relaxations ran to 0.015 eV/Å, looser than the program's default, on 5 k-points with a Gaussian smearing of 0.01 eV. Each energy is a single point, with a search for lower electronic states, extrapolated to no smearing. The other cells' meshes are about as dense. The other methods are such single points on r²SCAN's lowest structures, scaled to their own volume of Si: HSE06 (330 eV, lengths × 0.999), DD-PBE0 (330 eV, lengths × 1.0024) and PBEsol (330 eV, lengths × 0.9978). DD-PBE0 is the dielectric-dependent hybrid, with 8.5% of exact exchange, from r²SCAN's ε∞ of the crystal. The hybrids' search is the program's lighter one, without its test of stability. Levels are one-electron energies, averaged over the k-points and counted from the perfect crystal's valence edge in the same method. Up to four near the gap are listed, if they lie in it or have a fifth of their weight near the guest. Neighbours are an element's atoms up to 1.25 times as far as its nearest. A segregation energy is a form's energy less that of the guest's lowest form in the perfect crystal, so a negative one means that the boundary binds it. Whether the guest would dissolve or precipitate isn't tested.", "known_errors": "In our tests on 11 cases in semiconductors, twice the area moved the lowest segregation energy by 0.02 eV on average (5% of the mean size, and at most 0.15 eV). Harder searches on other potentials found a form over 0.05 eV lower, in the bulk or at the boundary, in none of 20 random cases.", "lab_check": "Too few measurements could be compared to pass or fail our segregation energies in semiconductors. The mean error of r²SCAN was 0.62 eV for 3 enthalpies in polycrystalline Si (52% of their size, with all of ours too weakly bound). The median of three of our higher-energy boundaries stood for a polycrystal.", "clean_boundary": {"method": "r²SCAN", "crystal": "diamond", "sigma": 5, "disorientation_deg": 36.87, "energy_J_m2": 0.424, "excess_volume_A": 0.03, "work_of_separation_J_m2": 2.96, "roomiest_hole_radius_A": 2.53, "roomiest_hole_radius_in_the_bulk_A": 2.36, "repeat_in_coincidence_cells": 1, "found_by": "A search of 1,396 trials on interatomic potentials, ranked by the learned PET-MAD, varied the grains' slide, the boundary's number of atoms and its repeat, at the crystal's composition. r²SCAN relaxed the lowest candidates, and this is the lowest of those that ended soundly, or the simplest that ties with it."}, "gap_of_the_perfect_crystal_eV": {"r²SCAN": 0.77, "HSE06": 1.13, "DD-PBE0": 0.99, "PBEsol": 0.47}, "in_the_perfect_crystal": [{"form": "in place of Si", "r²SCAN": {"site_without_the_guest": {"neighbours": "4 Si at a mean 2.36 Å", "Voronoi_volume_A3": 20.2}, "guest_to_neighbours_A": {"Si": [2.42, 2.42, 2.42, 2.42]}, "guest_Voronoi_volume_A3": 21.4, "largest_move_of_the_host_A": 0.06, "guest_Bader_charge_e": -1.17, "guest_Hirshfeld_moment_muB": 0.55, "cell_moment_muB": 3.0, "levels": [{"eV": 0.14, "filling": 1.0, "share_on_the_guest": 0.12, "share_within_3.2_A": 0.34}, {"eV": 0.5, "filling": 0.0, "share_on_the_guest": 0.17, "share_within_3.2_A": 0.48}, {"eV": 0.56, "filling": 0.0, "share_on_the_guest": 0.16, "share_within_3.2_A": 0.47}, {"eV": 0.59, "filling": 0.0, "share_on_the_guest": 0.16, "share_within_3.2_A": 0.47}]}, "HSE06": {"guest_Hirshfeld_moment_muB": 0.59, "levels": [{"eV": 0.15, "filling": 1.0, "share_on_the_guest": 0.11, "share_within_3.2_A": 0.33}, {"eV": 0.8, "filling": 0.0, "share_on_the_guest": 0.17, "share_within_3.2_A": 0.49}, {"eV": 0.86, "filling": 0.0, "share_on_the_guest": 0.17, "share_within_3.2_A": 0.49}, {"eV": 0.89, "filling": 0.0, "share_on_the_guest": 0.17, "share_within_3.2_A": 0.49}]}, "DD-PBE0": {"guest_Hirshfeld_moment_muB": 0.56}, "PBEsol": {"guest_Hirshfeld_moment_muB": 0.49}}], "at_the_boundary": [{"form": "in place of Si, 0.8 Å from the plane", "such_places_per_nm2": 6.04, "r²SCAN": {"site_without_the_guest": {"neighbours": "4 Si at a mean 2.35 Å", "Voronoi_volume_A3": 20.2}, "guest_to_neighbours_A": {"Si": [2.38, 2.42, 2.44, 2.46]}, "guest_Voronoi_volume_A3": 21.7, "largest_move_of_the_host_A": 0.25, "guest_Bader_charge_e": -1.19, "guest_Hirshfeld_moment_muB": 0.17, "cell_moment_muB": 1.0, "levels": [{"eV": 0.25, "filling": 1.0, "share_on_the_guest": 0.16, "share_within_3.2_A": 0.48}, {"eV": 0.6, "filling": 0.0, "share_on_the_guest": 0.15, "share_within_3.2_A": 0.47}, {"eV": 0.75, "filling": 0.0, "share_on_the_guest": 0.16, "share_within_3.2_A": 0.45}, {"eV": 0.82, "filling": 0.0, "share_on_the_guest": 0.15, "share_within_3.2_A": 0.44}], "segregation_energy_eV": -0.69}, "HSE06": {"guest_Hirshfeld_moment_muB": 0.18, "levels": [{"eV": 0.34, "filling": 1.0, "share_on_the_guest": 0.16, "share_within_3.2_A": 0.49}, {"eV": 0.93, "filling": 0.0, "share_on_the_guest": 0.15, "share_within_3.2_A": 0.48}, {"eV": 1.1, "filling": 0.0, "share_on_the_guest": 0.16, "share_within_3.2_A": 0.45}, {"eV": 1.19, "filling": 0.0, "share_on_the_guest": 0.15, "share_within_3.2_A": 0.43}]}, "DD-PBE0": {"guest_Hirshfeld_moment_muB": 0.17}, "PBEsol": {"guest_Hirshfeld_moment_muB": 0.16}}, {"form": "in place of Si, on the plane", "such_places_per_nm2": 3.02, "r²SCAN": {"site_without_the_guest": {"neighbours": "4 Si at a mean 2.37 Å", "Voronoi_volume_A3": 20.4}, "guest_to_neighbours_A": {"Si": [2.39, 2.39, 2.48, 2.48]}, "guest_Voronoi_volume_A3": 21.7, "largest_move_of_the_host_A": 0.2, "guest_Bader_charge_e": -1.15, "guest_Hirshfeld_moment_muB": 0.17, "cell_moment_muB": 1.0, "levels": [{"eV": -0.22, "filling": 1.0, "share_on_the_guest": 0.12, "share_within_3.2_A": 0.37}, {"eV": 0.11, "filling": 0.0, "share_on_the_guest": 0.16, "share_within_3.2_A": 0.49}, {"eV": 0.71, "filling": 0.0, "share_on_the_guest": 0.17, "share_within_3.2_A": 0.44}, {"eV": 0.84, "filling": 0.0, "share_on_the_guest": 0.15, "share_within_3.2_A": 0.41}], "segregation_energy_eV": -0.48}}, {"form": "in place of Si, 1.1 Å from the plane (the roomiest site)", "such_places_per_nm2": 6.04, "r²SCAN": {"site_without_the_guest": {"neighbours": "4 Si at a mean 2.37 Å", "Voronoi_volume_A3": 21.0}, "guest_to_neighbours_A": {"Si": [2.43, 2.43, 2.44, 2.48]}, "guest_Voronoi_volume_A3": 21.4, "largest_move_of_the_host_A": 0.23, "guest_Bader_charge_e": -1.06, "guest_Hirshfeld_moment_muB": 0.18, "cell_moment_muB": 1.0, "levels": [{"eV": 0.05, "filling": 1.0, "share_on_the_guest": 0.15, "share_within_3.2_A": 0.5}, {"eV": 0.4, "filling": 0.0, "share_on_the_guest": 0.16, "share_within_3.2_A": 0.48}, {"eV": 0.42, "filling": 0.0, "share_on_the_guest": 0.16, "share_within_3.2_A": 0.49}, {"eV": 0.58, "filling": 0.0, "share_on_the_guest": 0.15, "share_within_3.2_A": 0.49}], "segregation_energy_eV": -0.37}}, {"form": "in place of Si, 3.0 Å from the plane", "such_places_per_nm2": 6.04, "r²SCAN": {"site_without_the_guest": {"neighbours": "4 Si at a mean 2.38 Å", "Voronoi_volume_A3": 20.5}, "guest_to_neighbours_A": {"Si": [2.43, 2.43, 2.45, 2.46]}, "guest_Voronoi_volume_A3": 21.4, "largest_move_of_the_host_A": 0.2, "guest_Bader_charge_e": -1.07, "guest_Hirshfeld_moment_muB": 0.19, "cell_moment_muB": 1.0, "levels": [{"eV": 0.08, "filling": 1.0, "share_on_the_guest": 0.15, "share_within_3.2_A": 0.43}, {"eV": 0.39, "filling": 0.0, "share_on_the_guest": 0.16, "share_within_3.2_A": 0.45}, {"eV": 0.42, "filling": 0.0, "share_on_the_guest": 0.17, "share_within_3.2_A": 0.47}, {"eV": 0.52, "filling": 0.0, "share_on_the_guest": 0.16, "share_within_3.2_A": 0.46}], "segregation_energy_eV": -0.24}}, {"form": "in place of Si, 2.6 Å from the plane (the tightest site)", "such_places_per_nm2": 6.04, "r²SCAN": {"site_without_the_guest": {"neighbours": "4 Si at a mean 2.34 Å", "Voronoi_volume_A3": 19.5}, "guest_to_neighbours_A": {"Si": [2.36, 2.39, 2.4, 2.46]}, "guest_Voronoi_volume_A3": 20.1, "largest_move_of_the_host_A": 0.21, "guest_Bader_charge_e": -1.27, "guest_Hirshfeld_moment_muB": 0.17, "cell_moment_muB": 1.0, "levels": [{"eV": 0.15, "filling": 1.0, "share_on_the_guest": 0.14, "share_within_3.2_A": 0.46}, {"eV": 0.49, "filling": 0.0, "share_on_the_guest": 0.15, "share_within_3.2_A": 0.5}, {"eV": 0.7, "filling": 0.0, "share_on_the_guest": 0.14, "share_within_3.2_A": 0.48}, {"eV": 0.77, "filling": 0.0, "share_on_the_guest": 0.14, "share_within_3.2_A": 0.47}], "segregation_energy_eV": -0.1}}, {"form": "in place of Si, 1.9 Å from the plane", "such_places_per_nm2": 6.04, "r²SCAN": {"site_without_the_guest": {"neighbours": "4 Si at a mean 2.34 Å", "Voronoi_volume_A3": 20.2}, "guest_to_neighbours_A": {"Si": [2.38, 2.39, 2.4, 2.46]}, "guest_Voronoi_volume_A3": 21.4, "largest_move_of_the_host_A": 0.24, "guest_Bader_charge_e": -1.26, "guest_Hirshfeld_moment_muB": 0.19, "cell_moment_muB": 1.0, "levels": [{"eV": -0.22, "filling": 1.0, "share_on_the_guest": 0.11, "share_within_3.2_A": 0.35}, {"eV": 0.1, "filling": 1.0, "share_on_the_guest": 0.15, "share_within_3.2_A": 0.44}, {"eV": 0.45, "filling": 0.0, "share_on_the_guest": 0.16, "share_within_3.2_A": 0.46}, {"eV": 0.57, "filling": 0.0, "share_on_the_guest": 0.17, "share_within_3.2_A": 0.47}], "segregation_energy_eV": -0.06}}], "lowest_form": {"segregation_energy_eV": {"r²SCAN": -0.69, "HSE06": -0.84, "DD-PBE0": -0.77, "PBEsol": -0.68}, "agreement": "The methods agree on the sign. In r²SCAN, HSE06, DD-PBE0 and PBEsol the boundary binds the guest. They span 0.16 eV, or 19% of the largest."}, "structure": {"about": "The lowest form at the boundary, relaxed in r²SCAN, in Å, from the guest outwards. The boundary is normal to z.", "cell": [[8.166, 6.087, 0.0], [-8.166, 6.087, 0.0], [0.0, 0.0, 29.277]], "atoms": "Au 0.00 0.00 0.00; Si 1.54 0.53 -1.74; Si -1.45 -1.89 -0.42; Si 2.00 0.12 1.38; Si -1.92 1.31 0.80; Si 0.59 0.62 3.21; Si -2.28 -1.86 1.84; Si -0.84 2.37 2.57; Si 0.04 1.13 -3.50; Si -2.73 2.33 -1.13; Si -2.77 -1.26 -2.28; Si -0.05 -3.64 -1.13; Si 2.84 -1.32 -2.25; Si 2.80 2.41 -1.13; Si -0.82 -1.23 3.65; Si -3.70 -0.03 1.52; Si 3.19 -1.87 1.79; Si 3.83 1.44 0.71; Si -1.31 2.97 -2.89; Si -1.36 -0.67 -4.09; Si 1.43 4.16 -0.39; Si 1.38 -3.06 -2.91; Si 0.46 4.16 1.82; Si -4.15 0.61 -1.86; Si 4.21 -1.93 -0.38; Si 0.93 -4.70 0.71; Si 1.90 -3.67 2.57; Si 0.03 4.81 -2.23; Si 0.51 -3.05 4.36; Si 0.01 -2.47 -4.75; Si -5.45 -0.02 -0.05; Si 1.93 1.19 5.05; Si 5.54 -0.03 -0.05; Si -2.21 3.02 4.37; Si 1.38 1.75 -5.36; Si 4.13 -0.70 -4.13; Si 4.70 2.40 2.63; Si 4.11 3.01 -2.98; Si -2.15 -0.65 5.54; Si -4.94 0.63 3.34; Si 4.61 -1.25 3.66; Si 3.25 3.03 4.37; Si -3.53 1.20 5.09; Si 3.28 -0.66 5.55; Si -2.68 3.57 -4.75; Si -2.72 -0.07 -5.93; Si 2.74 -0.09 -5.94; Si 2.72 3.60 -4.77; Si 5.44 1.18 -3.65; Si -5.49 1.19 -3.65; Si 6.03 0.60 3.31; Si 1.90 -2.46 6.19; Si 1.36 -1.88 -6.59; Si -4.07 1.79 -5.42; Si -1.34 -4.29 -5.43; Si 6.82 0.62 -1.87; Si 0.53 1.81 6.84; Si -0.78 -4.88 5.10; Si -0.84 3.62 6.20; Si -6.31 -1.27 3.69; Si -0.81 -0.05 7.39; Si 7.33 -0.02 1.49; Si -3.53 -2.45 6.19; Si 0.01 2.37 -7.20; Si 0.55 5.41 5.57; Si -1.35 0.53 -7.76; Si -1.35 4.19 -6.59; Si -4.08 -1.88 -6.59; Si -6.82 -0.69 -4.12; Si 0.56 -1.86 8.04; Si -2.18 -4.27 6.87; Si 0.00 6.01 -5.95; Si 0.01 -1.27 -8.43; Si 2.72 -3.68 -7.24; Si -2.72 -3.68 -7.24; Si -4.91 1.82 6.88; Si 4.64 -0.05 7.39; Si 4.10 0.53 -7.76; Si 1.92 2.42 8.66; Si -2.17 4.23 8.05; Si -0.80 -3.66 8.69; Si -2.18 0.56 9.20; Si -4.87 -1.86 8.04; Si 1.36 3.00 -9.05; Si -1.37 -3.07 -9.08; Si -6.25 -0.06 7.40; Si -3.54 2.42 8.69; Si 3.26 0.56 9.20; Si 2.71 1.15 -9.54; Si -2.74 1.15 -9.54; Si -5.43 -1.28 -8.43; Si 5.46 -1.28 -8.43; Si 1.91 -1.26 9.88; Si -6.79 0.53 -7.76; Si 1.39 -0.67 -10.26; Si -4.10 3.01 -9.08; Si -3.53 -1.26 9.88; Si -0.02 -4.94 -9.54; Si 0.54 -5.53 9.21; Si 0.57 3.03 10.51; Si -0.82 4.83 9.89; Si -4.06 -0.67 -10.27; Si -0.79 1.16 10.99; Si -2.15 -3.06 10.53; Si 3.29 -3.06 10.53; Si 0.02 3.61 -10.94; Si -1.38 1.74 -11.33; Si -2.70 -2.47 -10.96; Si 2.74 -2.47 -10.96; Si 0.53 -0.66 11.71; Si 4.66 1.16 10.99; Si -0.01 -0.02 -12.05; Si 4.06 1.74 -11.33; Si 1.34 -4.35 -11.33; Si 6.83 -0.67 -10.26; Si -0.82 -2.47 12.41; Si -6.23 1.16 10.99; Si -4.91 -0.66 11.71; Si -1.29 -1.82 -12.81; Si 1.90 3.62 12.40; Si -2.14 1.75 12.78; Si 5.97 -0.66 11.71; Si 5.44 -0.03 -12.05; Si -5.45 -0.02 -12.05; Si 3.30 1.75 12.78; Si 4.62 -2.46 12.41; Si 0.58 -4.34 12.78; Si 1.44 4.26 -12.80; Si 4.16 -1.82 -12.80; Si -2.67 2.38 -13.15; Si 1.93 -0.02 13.50; Si 2.77 2.38 -13.15; Si 0.05 -3.71 -13.15; Si -3.52 -0.02 13.50; Si 0.96 1.00 -13.91; Si -2.24 -1.82 14.25; Si -4.49 1.00 -13.91; Si 3.20 -1.82 14.26; Si -0.85 2.38 14.60; Si 0.48 4.27 14.26; Si 1.87 -3.70 14.60; Si 6.40 1.00 -13.91; Si 7.37 -0.02 13.50; Si 4.59 2.38 14.60"}, "run_times": ["relaxations with the learned potential PET-MAD, which propose the guest's sites, 2 runs (144 to 216 atoms): 58 to 67 s each on 16 vCPUs (AMD EPYC).", "r²SCAN relaxation, 19 runs (144 to 216 atoms): 70 to 2,777 s each on 8 vCPUs (AMD EPYC).", "r²SCAN relaxation (216 atoms): 522 s on 16 vCPUs (AMD EPYC).", "r²SCAN relaxation, 2 runs (216 atoms): 97 to 120 s each on one H200.", "r²SCAN relaxation (216 atoms): 89 s on one H100.", "r²SCAN single point, with a search for lower electronic states, in the DFT code, 2 runs (216 atoms): 161 to 621 s each on 16 vCPUs (AMD EPYC).", "r²SCAN band edges of the perfect crystal (2 atoms): 3 s on 16 vCPUs (AMD EPYC).", "HSE06 stresses of the perfect crystal, for its lattice, in the DFT code (2 atoms): 7 s on 16 vCPUs (AMD EPYC).", "HSE06 single point, with a search for lower electronic states, in the DFT code, 3 runs (144 to 216 atoms): 19 to 29 s each on one H100.", "HSE06 single point, with a search for lower electronic states, in the DFT code (216 atoms): 25 s on one H200.", "HSE06 band edges of the perfect crystal (2 atoms): 6 s on 16 vCPUs (AMD EPYC).", "r²SCAN electronic permittivity of the perfect crystal (2 atoms): 3 s on 16 vCPUs (AMD EPYC).", "DD-PBE0 stresses of the perfect crystal, for its lattice, in the DFT code (2 atoms): 12 s on 16 vCPUs (AMD EPYC).", "DD-PBE0 single point, with a search for lower electronic states, in the DFT code, 3 runs (144 to 216 atoms): 20 to 27 s each on one H200.", "DD-PBE0 band edges of the perfect crystal (2 atoms): 7 s on 16 vCPUs (AMD EPYC).", "PBEsol stresses of the perfect crystal, for its lattice, in the DFT code (2 atoms): 3 s on 16 vCPUs (AMD EPYC).", "PBEsol single point, with a search for lower electronic states, in the DFT code, 4 runs (144 to 216 atoms): 170 to 965 s each on 8 vCPUs (AMD EPYC).", "PBEsol band edges of the perfect crystal (2 atoms): 5 s on 16 vCPUs (AMD EPYC).", "r²SCAN single point, with a search for lower electronic states, in the DFT code, 7 runs (144 atoms): 183 to 1,143 s each on 8 vCPUs (AMD EPYC).", "DD-PBE0 single point, with a search for lower electronic states, in the DFT code (144 atoms): 20 s on one H100."]}